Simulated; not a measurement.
{"formula": "MgScZr2N4", "space_group": "Imma", "property": "optical response and colour of a metal", "method": {"name": "r²SCAN", "program": "dft", "known_error": "In our tests on 21 metals, its reflectance near 633 nm missed the measured one by 4 percentage points in the median, but by 19 to 28 in copper, TiN and AuAl₂, and in an earlier test by 38 in VN."}, "notes": ["The spectrum is that of independent particles, without local fields or spin–orbit coupling. The free electrons' damping isn't calculated, but taken as 0.1 eV. The transitions between bands are smeared by 0.1 eV, and their lifetimes, which would smooth peaks and dips, are left out.", "A reflectance is a flat surface's at normal incidence, and the colour is that of its mirror reflection in daylight. They and ε are means over polarisations. The film is free-standing and has that mean ε, and the sunlight is AM1.5G. The sphere is far smaller than the wavelength, and a value for a range is a mean over photon energy. The dip is the lowest clear local minimum from 390 to 750 nm, and its place is only rough.", "The lowest plasmon is taken as the first energy at which ε₁ rises through zero with an ε₂ under 2, or under 5 if that zero is sharp. The strongest peak of energy loss can lie far higher."], "structure": {"cell": {"a": 6.386, "b": 6.409, "c": 9.051}, "sites": [["Mg", "4a", 0, 0, 0], ["Sc", "4c", 0.25, 0.25, 0.25], ["Zr", "4b", 0, 0, 0.5], ["Zr", "4d", 0.25, 0.25, 0.75], ["N", "8h", 0, -0.001, 0.2515], ["N", "8i", 0.2451, 0.25, 0.5014]], "relaxed_in": "r²SCAN", "starting_structure": "a calculated one from the Alexandria database"}, "values": {"unscreened_plasma_energy_of_free_electrons_eV": 4.77, "least_unscreened_plasma_energy_over_polarisations_eV": 4.51, "polarisation_of_plasmon_and_onset": "none, as they are those of the mean ε", "lowest_plasmon_eV": 1.77, "interband_onset_eV": null, "width_of_clear_window_above_plasmon_eV": 1.03, "reflectance_percent": {"450 nm": 22, "550 nm": 10, "633 nm": 3, "650 nm": 2}, "permittivity_at_633_nm": {"ε1": 1.7, "ε2": 0.62}, "dip_in_reflectance": {"wavelength_nm": 650, "reflectance_percent": 2}, "interband_ε2": {"0.5 eV": 1.7, "0.75 eV": 0.48, "1 eV": 0.42, "1.25 eV": 1.1, "1.5 eV": 0.98, "2 eV": 0.29, "3 eV": 2.9, "5 eV": 3.4}, "colour_CIELAB": {"L*": 38, "a*": -4, "b*": -26, "C*": 27}, "sunlight_absorbed_by_an_opaque_piece_percent": 53, "daylight_through_a_10_nm_film_percent": 92, "width_of_hyperbolic_range_eV": 0.0, "absorption_of_a_small_sphere_in_water_um2_per_um3": {"400 to 700 nm": 3.5, "700 to 1350 nm": 32}, "mean_interband_ε2_from_800_to_2500_nm": 0.81}, "ground_state": {"method": "r²SCAN", "program": "dft", "energy_above_hull_meV_per_atom": 17, "magnetic_order": "none"}, "notes_on_the_results": {"notes": ["The free electrons' plasma energy is 4.77 eV (4.8 along a, 4.9 along b and 4.5 along c). With the transitions between bands, the lowest plasmon lies at 1.77 eV, where the mean ε₁ rises through zero and ε₂, with the free electrons' part, is 0.86. By axis, the lowest plasmons are: 1.79 eV along a, 1.77 eV along b and 1.75 eV along c.", "Up to 8 eV, the mean ε₂ of the transitions between bands has local peaks of 1.2 at 1.4 eV, 7.1 at 3.7 eV and 9.7 at 7.0 eV. It is already over 1 at 0.3 eV, the lowest energy that is looked at, so no onset is given. But it falls under 1 higher up. Counting only energies below 5 eV, it stays there longest from 1.50 eV, and that stretch ends at 2.80 eV. It stays under 1 from the plasmon up to 2.80 eV, which is a clear window of 1.03 eV.", "At 633 nm, depending on the polarisation, it reflects 2% along a, 3% along b and 4% along c, a contrast of 3 points by the unrounded values.", "Between 0.5 and 5 eV, a small sphere of it in water absorbs with its most prominent peak at 1.50 eV, where its cross-section for each volume is 136 μm² per μm³ and ε is −3.4 + 0.83i for the polarisation that absorbs most. The sphere's plasmon needs ε₁ near −3.5 and a small ε₂.", "From 7.79 eV to 8 eV, the highest that is looked at, ε₁ is negative for one polarisation and positive for another. But to count as hyperbolic it has to be larger in size than ε₂ in both, and no such range is 0.05 eV wide. Within that stretch it comes nearest at 7.99 eV, where ε is 2.0 + 8.1i along a, 2.1 + 8.6i along b and −0.45 + 7.5i along c."]}, "run_times": {"this_property": ["r²SCAN single point with independent-particle optics (16 atoms, 7×7×7 k-mesh, 158 bands, k·p interpolation between the k-points): 2.6 min on 4 vCPUs (AMD EPYC)."]}}